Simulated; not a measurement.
{"formula": "CaY2Sc", "space_group": "R3m", "property": "magnetic ground state among collinear orders", "method": {"name": "r²SCAN", "program": "dft", "known_error": "On metals with no moment on V to Ni or in an f shell in our tests, it told rightly whether a magnet has a net moment or is an antiferromagnet in 4 of 7, gave moments to 7 of 18 that have no magnetic order, and made weak magnets' moments several times too large. Its competing phases and elements may have used any of our builds. Put on one zero, their energies agreed within 0.13 meV per atom in nine of ten, but about one magnetic run in fifty ended in another state."}, "notes": ["The moments are spins alone, and a site's is that within a sphere whose radius is about 0.4 of its atom's shortest bond.", "A label such as Y1 counts that element's sites, in the structure's order.", "r²SCAN can give a metal moments that are too large, or that the real one lacks, and can choose the wrong order."], "caution": "Some of these results are doubtful; see the notes after them.", "values": {"magnetic_order": "ferrimagnetic", "kind_of_order_is_decided_in_this_method": false, "net_moment_μB_per_formula_unit": 0.19, "magnetisation_T": 0.017, "site_moments_μB": {"Ca": -0.07, "Y1": 0.3, "Y2": -0.16}, "spin_polarisation_at_fermi_level_percent": -40, "list_of_orders": [{"order": "the ground state's order (spins opposed in all of the Y1–Y2 pairs at 5.81 Å)", "energy_meV_per_magnetic_atom": 0}, {"order": "another order (0.3 μB on only half of the Y and 0.1 μB on Sc)", "energy_meV_per_magnetic_atom": 0.3}, {"order": "parallel spins (0.2 μB on only half of the Y and 0.3 μB on Sc)", "energy_meV_per_magnetic_atom": 0.9}, {"order": "another order (0.3 μB on only half of the Y)", "energy_meV_per_magnetic_atom": 2.0}]}, "structure": {"cell": {"a": 3.579, "c": 35.693}, "sites": [["Ca", "3a", 0, 0, 0], ["Y", "3a", 0, 0, 0.2442], ["Y", "3a", 0, 0, 0.4255], ["Sc", "3a", 0, 0, 0.835]], "relaxed_in": "r²SCAN", "starting_structure": "a calculated one from the Alexandria database"}, "ground_state": {"method": "r²SCAN", "program": "dft", "energy_above_hull_meV_per_atom": 109}, "notes_on_the_results": {"notes": ["Another order lies about as low in the rougher runs, and the net moment is small, so the kind of order isn't decided.", "By their coarse meshes of k-points, the list's energies can be several meV off.", "The polarisation is averaged over about 0.1 eV, and is negative since it favours the minority spin.", "Spins are parallel out to 3.58 Å, and opposed in all of the Y1–Y2 pairs at 5.81 Å and in none of the Y1–Y1 pairs at 6.20 Å.", "This is the lowest state found from ten collinear starts. The list's distances and energies, per Y, are from rougher runs with fewer k-points, on the structure relaxed from parallel spins. Some spins of a parallel start turned over by themselves, so there is no relaxed parallel state to compare with. The list leaves out the state without moments, which lies at +46."]}}